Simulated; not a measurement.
{"formula": "Cs2LiYBr6", "space_group": "R-3m", "property": "effective masses", "method": {"name": "r²SCAN+rVV10 without spin–orbit coupling or phonons, as the bare bands' conductivity masses, averaged over each edge's carriers at 300 K", "program": "The DFT code and BoltzTraP2 26.3.1", "known_error": "In our tests against HSE06 with spin–orbit coupling, r²SCAN's mean masses were 8% off for the electrons of 12 semiconductors and 13% off for the holes of nine, which were mostly too light."}, "notes": ["A carrier's mass is the harmonic mean over directions.", "The distance to the next band is the least at one k-point, among the states within 0.1 eV of the edge.", "A density-of-states mass gives the effective density of states at 300 K, and can lie under the conductivity mass where a band isn't parabolic.", "The remaining notes are on the crystal's structure and ground state.", "The gap of a halide in r²SCAN+rVV10 is typically 25 to 35% too narrow, by our tests."], "structure": {"cell": {"a": 7.717, "c": 38.684}, "sites": [["Cs", "6c", 0, 0, 0.126], ["Cs", "6c", 0, 0, 0.2911], ["Li", "3a", 0, 0, 0], ["Li", "3b", 0, 0, 0.5], ["Y", "6c", 0, 0, 0.4142], ["Br", "18h", 0.1651, 0.8349, 0.4581], ["Br", "18h", 0.1634, 0.8366, 0.0405]], "relaxed_in": "r²SCAN+rVV10", "starting_structure": "a calculated one from the Alexandria database"}, "values": {"electron_mass_mₑ": 2.3, "electron_masses_by_direction_mₑ": {"in the ab plane": 1.8, "along c": 5.5}, "electron_density_of_states_mass_mₑ": 2.0, "effective_density_of_conduction_states_at_300_K_per_cm3": 7.3e+19, "conduction_bottom_at": "Γ", "distance_to_the_next_conduction_band_eV": 0.03, "hole_mass_mₑ": 2.7, "hole_masses_by_direction_mₑ": {"in the ab plane": 2.2, "along c": 5.5}, "hole_density_of_states_mass_mₑ": 2.3, "effective_density_of_valence_states_at_300_K_per_cm3": 8.8e+19, "valence_top_at": "Γ", "distance_to_the_next_valence_band_eV": 0.01}, "ground_state": {"method": "r²SCAN+rVV10", "program": "dft", "energy_above_hull_meV_per_atom": 0, "magnetic_order": "none"}, "run_times": {"this_property": ["r²SCAN+rVV10 single point with band energies, 5 runs (20 atoms, 25 k-points): from 8 s (bands at 16 k-points) to 65 s (bands at 320 k-points) on 16 vCPUs, summing to 3.5 min.", "BoltzTraP2, band interpolation and Boltzmann transport (20 atoms, 18 bands, 221 irreducible k-points): 6 s on 4 vCPUs (Intel Xeon).", "Together these used 56 vCPU-minutes."]}}